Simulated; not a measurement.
{"formula": "LaSb2", "space_group": "Cmce", "property": "Bader charges", "method": {"name": "r²SCAN+rVV10, with Bader's analysis of the density", "program": "our DFT code", "known_error": "In our tests on over 100 crystals, our DFT code's and VASP's mean charges of an element differed by 0.01 e in the median, and by about 0.3 e at most, in perchlorates, where our DFT code's match a calculation with all the electrons."}, "notes": ["Sites are numbered by element in the order of the structure's list, and are given only where an element's atoms differ by 0.05 e or more.", "A Bader charge is not an oxidation state: in a salt it's usually smaller, and in an alloy it also counts how the atoms share the space.", "Our own script averages the atoms' charges, and gives any maximum of the density on a bond between two like atoms of a non-metal or metalloid to those atoms.", "Electrons between the atoms, as in an electride, count as an atom's unless the density has a maximum there.", "The values leave out spin–orbit coupling."], "values": {"mean_charges_e": {"La": 1.51, "Sb": -0.76}, "charges_of_unlike_sites_e": {"Sb1": -0.53, "Sb2": -0.98}, "mean_basin_volumes_Å3": {"La": 23.4, "Sb": 34.3}}, "structure": {"cell": {"a": 6.329, "b": 6.208, "c": 18.738}, "sites": [["La", "8f", 0, 0.1348, 0.1099], ["Sb", "8e", 0.25, 0.3699, 0.25], ["Sb", "8f", 0, 0.1297, 0.4383]], "relaxed_in": "r²SCAN+rVV10", "starting_structure": "a calculated one from the Materials Project"}, "ground_state": {"method": "r²SCAN+rVV10", "program": "our DFT code", "energy_above_hull_meV_per_atom": 0, "magnetic_order": "none"}, "run_times": {"this_property": ["Our DFT code, r²SCAN+rVV10 single point with Bader charges (12 atoms, 256 k-points): 13 s on 16 vCPUs (AMD EPYC)."]}}